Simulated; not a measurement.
{"formula": "FePt3", "space_group": "Pm-3m", "property": "relaxed structure and ground state", "method": {"name": "r²SCAN", "program": "ABINIT 10.8.3", "in_general": "The crystal is relaxed with density functional theory in ABINIT, a plane-wave PAW code, using r²SCAN, a meta-GGA functional, with spin. DFT starts from a learned potential's guess (PET-MAD or PET-OMat) where that lies near the starting structure, and from the starting structure too where the guess goes far. A few collinear magnetic orders are tried wherever a moment survives, and the relaxation keeps the starting symmetry unless such an order lowers it. All this is at 0 K, for perfectly ordered crystals, without zero-point energy, spin–orbit coupling, a Hubbard U or long-range dispersion forces. ABINIT's PAW files are the JTH set, which was made with PBE.", "caveats": ["In our tests r²SCAN made most magnetic metals' net moments too large, a few by over half. A weak moment can be several times too large, and even a large one may not be real.", "r²SCAN puts the magnetic metals Cr, Fe and Co too low in energy beside many of their compounds, so one that has been made can seem unstable, most of all where that element is among its competing phases. In our tests, the formation energies of CoSb, Co₂P, Zr₂Co, HfCo₂, FeGe, FeSi and Cr₃Si lay about 0.1 to 0.2 eV per atom above measured ones, but those of Pt's alloys with Cr or Fe (CrPt₃, FePt, FePt₃ and Fe₃Pt) lay about as far below."]}, "notes": ["r²SCAN puts the magnetic metals Cr, Fe and Co too low in energy beside many of their compounds, so one that has been made can seem unstable, most of all where that element is among its competing phases. In our tests, the formation energies of CoSb, Co₂P, Zr₂Co, HfCo₂, FeGe, FeSi and Cr₃Si lay about 0.1 to 0.2 eV per atom above measured ones, but those of Pt's alloys with Cr or Fe (CrPt₃, FePt, FePt₃ and Fe₃Pt) lay about as far below.", "In our tests r²SCAN made most magnetic metals' net moments too large, a few by over half. A weak moment can be several times too large, and even a large one may not be real."], "structure": {"cell": {"a": 3.892}, "sites": [["Fe", "1a", 0, 0, 0], ["Pt", "3c", 0, 0.5, 0.5]], "relaxed_in": "r²SCAN", "starting_structure": "a measured one from the Crystallography Open Database", "before_relaxation": {"space_group": "Pm-3m", "cell": {"a": 3.864}, "sites": [["Fe", "1a", 0, 0, 0], ["Pt", "3c", 0, 0.5, 0.5]]}}, "values": {"volume_Å3_per_atom": 14.74, "density_g_per_cm3": 18.05, "formation_energy_eV_per_atom": -0.296, "band_gap_eV": 0.0, "magnetic_order": "antiferromagnetic", "net_spin_moment_μB_per_formula_unit": 0.0, "largest_atomic_spin_moment_μB": 3.62}, "measured": ["Measured at an unlisted temperature: a = 3.864 Å (The Canadian Mineralogist 13, 117, 1975; COD 9013737). The relaxed volume is 2.2% larger."], "notes_on_the_results": {"notes": ["Relaxed FePt₃: space group Pm-3m, 4 atoms in the primitive cell, 14.74 Å³ per atom, 18.05 g/cm³", "Neighbours: Fe has 12 Pt at 2.75 Å [cuboctahedron]. Pt has 4 Fe at 2.75 Å and 8 Pt at 2.75 Å [cuboctahedron]. The shortest Fe–Fe distance is 3.89 Å.", "Formation energy: −0.296 eV per atom, from ferromagnetic bcc Fe (space group Im-3m) and fcc Pt (space group Fm-3m).", "Magnetism: antiferromagnetic, with no net moment. Spins are opposed in 1/3 of the Fe–Fe pairs at 3.89 Å and in 2/3 at 5.50 Å. The spins form alternating (100) layers, 3.9 Å apart. The moments within atomic spheres, whose radii are about 0.4 of each atom's shortest bond and so grow with it, are Fe ±3.62; Pt ±0.16 and 0.00 μB.", "This is the lowest state found from seven collinear starts. On the structure relaxed from parallel spins, rougher runs with fewer k-points give the states these energies in meV per Fe, by the share of Fe–Fe pairs that are opposed: this order (1/3 at 3.90 Å), −34; half at 3.90 Å, −33; 2/3 at 3.90 Å, −30; parallel, 0; all at 3.90 Å, +59. With each relaxed and with the full k-points, this state lies 34 meV per Fe below parallel spins. The list leaves out the state without moments, which lies at +2212.", "This order strains the crystal by up to 1.0%, which is averaged out in the structure above.", "Band gap (r²SCAN): none, so it is a metal. The density of states at the Fermi level, averaged over about 0.1 eV, is 0.75 per eV per atom."]}, "run_times": {"this_calculation": ["ABINIT, r²SCAN single point, 12 runs: from 49 s (4 atoms, 500 k-points, light settings) to 1.7 h (16 atoms, 128 k-points, spin-polarised, light settings) on 16 vCPUs (Intel Xeon), summing to 2.4 h.", "The learned potential PET-OMat, finite-difference Hessian to precondition DFT's relaxation, 3 runs: from 10 s (8 atoms) to 12 s (4 atoms) on 4 vCPUs (AMD EPYC), summing to 33 s.", "ABINIT, r²SCAN relaxation, 3 runs (spin-polarised): from 4.4 min (4 atoms, 500 k-points, 3 steps) to 14 min (8 atoms, 192 k-points, 3 steps) on 16 vCPUs (Intel Xeon), summing to 23 min.", "ABINIT, r²SCAN single point with band energies (8 atoms, 384 k-points, bands at 121 k-points, spin-polarised): 11 min on 16 vCPUs (Intel Xeon).", "Together these used 47 vCPU-hours."]}}